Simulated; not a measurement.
{"property": "hyperfine couplings of a paramagnetic defect, as ESR and ENDOR would see them", "host": "α-quartz SiO₂", "formula": "SiO2", "defect": "Tc on a site of Si", "symbol": "Tc_Si", "charge": 2, "spin_S": "1/2", "method": "Every coupling is calculated by DFT, and not measured, in the plane-wave PAW program VASP 6.6.1 (a patched build), with the tensors as in Szász, Hornos, Marsman and Gali (Phys. Rev. B 88, 075202). Each is under its method's name: the screened hybrid HSE06; DD-PBE0, an unscreened hybrid with a share of 1/ε∞ = 0.417 of exact exchange (with ε∞ from r²SCAN in our DFT code); the meta-GGA r²SCAN; or the GGA PBEsol. With less exact exchange a trapped carrier tends to spread further. The cell has 144 sites, on r²SCAN's lattice from our DFT code, with the Γ point alone, a cutoff of 400 eV and the PAW files O, Si_GW and Tc_sv_GW. The starting structure and the spin came from an earlier search over sites, shapes and spins, in r²SCAN and HSE06 in our DFT code. HSE06 relaxed it at that spin, aiming at forces under 0.05 eV/Å. Each method was then made self-consistent at that one structure and spin, from HSE06's orbitals. The contact term includes VASP's perturbative term for the core's polarisation at O and Tc, which VASP finds with a GGA's potential in every method. It leaves out the frozen core's polarisation at Si. The calculation is scalar-relativistic, with no spin–orbit coupling, and so has no g shift and no orbital term. It has no vibrations either. Nuclear spins, moments and abundances are from EasySpin's table, after Stone (IAEA INDC(NDS)-0658 and 0650).", "lab_check": "For transition-metal guests' own nuclei, the method missed its check against 28 measured couplings: HSE06's median error in a coupling's size was 39%, with 8 within 30%. DD-PBE0's was 39%, r²SCAN's 51% and PBEsol's 48%. Even the 16 d³ and d⁵ ions of V to Fe, which have little orbital moment, were all too small in size in HSE06, by 30 to 57%. The 5 d⁷ and d⁸ ions of Co, Ni and Cu, whose orbital term is left out, were all too large, by 15 to 216%. For nuclei other than transition-metal guests' own, the method passed its check against 73 measured couplings of 45 centres: HSE06's median error in a coupling's size was 7%, with 65 within 30%. DD-PBE0's was 7%, r²SCAN's 10% and PBEsol's 19%. HSE06's median error in 16 measured quadrupole couplings' sizes was 8%, and 58 of 71 centres had the point group of their source's model. Signs weren't checked, and many of the measured values were read from abstracts or from others' tables. Another 8 measured centres have no finished calculation.", "known_error": "In tests in HSE06 on a few centres, the largest coupling of the atom with the most spin changed by up to 7% in a cell twice as large (5 centres, in SiC, AlN, Si₃N₄ and HfO₂), by up to 3% with a higher cutoff and finer grids (9 centres), and by under 1% when relaxed further (10). In the first two of those tests, weaker couplings changed by up to 11% and 6%. All of those were at the Γ point. For five more centres in smaller cells of InGaZnO₄, In₂O₃ and ZnO, three of them at a mean-value point, the higher cutoff and finer grids changed none by over 4%. In narrower gaps the spin reaches further, and the errors are larger: for Se⁺ in Si, in PBEsol, 512 sites on a mesh changed the nearest Si's coupling by about 20%, and a weaker one by over a factor of two. Each PAW file was tested on a few small radicals or free ions, against all-electron X2C in PySCF in the same functional, with the coupling's operator by our own code. Each isotope below has VASP's error in a for the worst test with s-like spin, and for the worst with pure p or d spin, whose a comes from polarisation alone, where there was such a test. Those errors are percentages of the all-electron HSE06 value, and a positive one lies on the side away from zero. With p or d spin, much of r²SCAN's and PBEsol's difference from HSE06 in a is this error in the core's treatment, so b and the atoms' spins compare the functionals more fairly. The field gradients weren't tested in that way. Quadrupole couplings of B, Zn, Ga, Ge and In may be somewhat off. Searching 47 defects again, with three times the random moves, found a state that was over 0.1 eV lower at 5 of their 154 stable charges (3%), all in oxides.", "definitions": "Couplings are for H = S·A·I, with the state's whole spin S, and include the sign of the isotope's magnetic moment. The isotropic part a is the contact term. The axial part b is half of the dipolar principal value of largest size, so an axial tensor has a + 2b along its axis and a − b across it. At g = 2, 28.0 MHz splits a line by 1 mT. Vzz is the electric field gradient's principal value of largest size, and η is |Vxx − Vyy|/|Vzz|. In the methods other than HSE06, b and Vzz are from the principal values whose axes lie nearest to HSE06's. An atom's spin is the net spin, in electrons, of all the space that is nearer to it than to any other atom, so a vacancy's is shared among its neighbours. The parts by angular momentum are those within its PAW sphere, which misses much of a diffuse orbital and can take in some of a neighbour's. Places are in Å from the defect's middle. They and the axes are in the Cartesian frame of the primitive cell below. A small v is a vacancy.", "notes": ["Spin lies in the d shell of Tc. Except in high-spin d⁵ and octahedral d³, the missing orbital term can change its couplings by up to a factor of three, or even their sign."], "structure_in_HSE06": {"in_words": "One Tc lies on a 4-fold site of Si, with 4 O at 1.74 to 1.75 Å.", "atoms_as_element_x_y_z_spin": ["Tc 0.00 0.00 0.00 0.66", "O -0.40 1.45 -0.87 0.10", "O 1.46 0.39 0.86 0.10", "O 0.01 -1.26 -1.22 0.06", "O -1.09 -0.61 1.23 0.06"]}, "spin_on_all_atoms_by_element": {"HSE06": {"O": 0.33, "Si": 0.01, "Tc": 0.66}, "DD-PBE0": {"O": 0.3, "Si": 0.01, "Tc": 0.69}, "r²SCAN": {"O": 0.33, "Si": 0.01, "Tc": 0.65}, "PBEsol": {"O": 0.37, "Si": 0.02, "Tc": 0.61}}, "isotopes": {"⁹⁹Tc": {"I": "9/2", "γ/2π_MHz/T": 9.629, "Q_barn": -0.129, "natural_abundance_percent": 0.0, "tests_on_radicals": {"with pure d spin": {"all_electron_a_in_HSE06_MHz": -621, "VASP's_error_percent": {"HSE06": 1, "r²SCAN": 2, "PBEsol": 0}}}}, "¹⁷O": {"I": "5/2", "γ/2π_MHz/T": -5.774, "Q_barn": -0.0256, "natural_abundance_percent": 0.038, "tests_on_radicals": {"with s-like spin": {"all_electron_a_in_HSE06_MHz": -275, "VASP's_error_percent": {"HSE06": 3, "r²SCAN": 15, "PBEsol": 6}}, "with pure p spin": {"all_electron_a_in_HSE06_MHz": -58.8, "VASP's_error_percent": {"HSE06": 5, "r²SCAN": 69, "PBEsol": 19}}, "VASP's_error_in_b_in_HSE06_percent": 2}}, "²⁹Si": {"I": "1/2", "γ/2π_MHz/T": -8.465, "natural_abundance_percent": 4.6832, "tests_on_radicals": {"with s-like spin": {"all_electron_a_in_HSE06_MHz": -416, "VASP's_error_percent": {"HSE06": 1, "r²SCAN": -5, "PBEsol": 2}}, "with pure p spin": {"all_electron_a_in_HSE06_MHz": -145, "VASP's_error_percent": {"HSE06": 3, "r²SCAN": -15, "PBEsol": 8}}, "VASP's_error_in_b_in_HSE06_percent": -1}}}, "about_the_shells": "No symmetry was imposed on the runs. The approximate point group has those of the crystal's operations that keep the nearby atoms within 0.07 Å (0.2 Å in a flexible network, if its bonds match), and the main spins and their couplings within 15%, in HSE06 or on a mesh if one was run. Spins and tensors are averaged over it, since the supercell and its k-point often have less symmetry than the defect. Where they split like nuclei by more than that, the group found is too low. A shell is the nuclei of one element that lie about as far from the defect's middle and whose principal values match within about 5% of the largest, by symmetry or by chance. Its values are their mean, and its place, neighbours and axis are those of one of them. Only the defect's own atoms, those with the most spin and the most strongly coupled are given, and none that lies nearly as close to the defect's image in the next cell. The values are for one frozen structure, whose spin can be gathered on fewer atoms than ESR finds. A real centre that hops or tunnels between like distortions shows their average, and one on another of the host's sites may differ.", "approximate_point_group": "C2", "shells": [{"nucleus": "⁹⁹Tc", "count": 1, "role": "the defect's own and the one with the most spin in HSE06", "place_Å": "0.00 0.00 0.00", "neighbours": "4 O at 1.74 to 1.75 Å", "spin_on_each_atom": {"HSE06": 0.659, "DD-PBE0": 0.687, "r²SCAN": 0.652, "PBEsol": 0.611}, "spin_in_its_sphere_in_HSE06": {"s": 0.004, "p": -0.005, "d": 0.648, "f": -0.001}, "isotropic_a_MHz": {"HSE06": -232, "DD-PBE0": -298, "r²SCAN": -207, "PBEsol": -133}, "core's_part_of_a_in_HSE06_MHz": -73.7, "axial_b_MHz": {"HSE06": 112, "DD-PBE0": 113, "r²SCAN": 103, "PBEsol": 112}, "principal_values_in_HSE06_MHz": [-409, -281, -7.76], "axis_of_b_in_HSE06": "0.85 -0.49 -0.18", "quadrupole_coupling_eQVzz/h_MHz": {"HSE06": 14.9, "DD-PBE0": 15.3, "r²SCAN": 13.5, "PBEsol": 15.0}, "η_in_HSE06": 0.93}, {"nucleus": "¹⁷O", "count": 2, "place_Å": "-0.40 1.45 -0.87", "from_the_nearest_atom_with_the_most_spin_Å": 1.74, "neighbours": "1 Si at 1.74 Å and 1 Tc at 1.74 Å", "spin_on_each_atom": {"HSE06": 0.098, "DD-PBE0": 0.093, "r²SCAN": 0.099, "PBEsol": 0.105}, "spin_in_its_sphere_in_HSE06": {"s": 0.002, "p": 0.076}, "isotropic_a_MHz": {"HSE06": -8.5, "DD-PBE0": -11.5, "r²SCAN": -13.6, "PBEsol": -3.71}, "core's_part_of_a_in_HSE06_MHz": 13.9, "axial_b_MHz": {"HSE06": -20.2, "DD-PBE0": -20.7, "r²SCAN": -19.7, "PBEsol": -18.6}, "principal_values_in_HSE06_MHz": [-48.9, 13.3, 10.1], "axis_of_b_in_HSE06": "0.86 0.02 -0.52", "quadrupole_coupling_eQVzz/h_MHz": {"HSE06": -4.69, "DD-PBE0": -4.93, "r²SCAN": -4.47, "PBEsol": -4.23}, "η_in_HSE06": 0.6}, {"nucleus": "¹⁷O", "count": 2, "place_Å": "0.01 -1.26 -1.22", "from_the_nearest_atom_with_the_most_spin_Å": 1.75, "neighbours": "1 Si at 1.73 Å and 1 Tc at 1.75 Å", "spin_on_each_atom": {"HSE06": 0.061, "DD-PBE0": 0.055, "r²SCAN": 0.063, "PBEsol": 0.07}, "spin_in_its_sphere_in_HSE06": {"s": 0.001, "p": 0.041}, "isotropic_a_MHz": {"HSE06": -5.6, "DD-PBE0": -6.46, "r²SCAN": -9.49, "PBEsol": -3.76}, "core's_part_of_a_in_HSE06_MHz": 7.61, "axial_b_MHz": {"HSE06": -14.6, "DD-PBE0": -15.1, "r²SCAN": -14.2, "PBEsol": -13.2}, "principal_values_in_HSE06_MHz": [-34.7, 11.5, 6.45], "axis_of_b_in_HSE06": "0.99 0.09 0.13", "quadrupole_coupling_eQVzz/h_MHz": {"HSE06": -4.19, "DD-PBE0": -4.42, "r²SCAN": -3.96, "PBEsol": -3.75}, "η_in_HSE06": 0.49}, {"nucleus": "²⁹Si", "count": 2, "place_Å": "1.08 -2.43 -1.89", "from_the_nearest_atom_with_the_most_spin_Å": 3.26, "neighbours": "4 O at 1.58 to 1.73 Å", "spin_on_each_atom": {"HSE06": 0.004, "DD-PBE0": 0.004, "r²SCAN": 0.005, "PBEsol": 0.005}, "spin_in_its_sphere_in_HSE06": {"s": 0.001, "p": 0.003, "d": 0.001}, "isotropic_a_MHz": {"HSE06": -9.57, "DD-PBE0": -8.43, "r²SCAN": -11.2, "PBEsol": -12.4}, "axial_b_MHz": {"HSE06": -1.43, "DD-PBE0": -1.36, "r²SCAN": -1.48, "PBEsol": -1.56}, "principal_values_in_HSE06_MHz": [-12.4, -8.16, -8.11], "axis_of_b_in_HSE06": "-0.39 0.76 0.51"}, {"nucleus": "²⁹Si", "count": 2, "place_Å": "-1.59 2.08 -1.96", "from_the_nearest_atom_with_the_most_spin_Å": 3.28, "neighbours": "4 O at 1.58 to 1.74 Å", "spin_on_each_atom": {"HSE06": 0.002, "DD-PBE0": 0.002, "r²SCAN": 0.003, "PBEsol": 0.003}, "spin_in_its_sphere_in_HSE06": {"p": 0.001, "d": 0.001}, "isotropic_a_MHz": {"HSE06": -2.84, "DD-PBE0": -2.2, "r²SCAN": -3.36, "PBEsol": -4.27}, "axial_b_MHz": {"HSE06": -0.9, "DD-PBE0": -0.84, "r²SCAN": -0.92, "PBEsol": -0.98}, "principal_values_in_HSE06_MHz": [-4.64, -1.99, -1.91], "axis_of_b_in_HSE06": "0.41 -0.51 0.75"}, {"nucleus": "¹⁷O", "count": 2, "place_Å": "-2.43 3.11 -1.10", "from_the_nearest_atom_with_the_most_spin_Å": 4.1, "neighbours": "2 Si at 1.58 to 1.63 Å", "spin_on_each_atom": {"HSE06": 0.004, "DD-PBE0": 0.003, "r²SCAN": 0.004, "PBEsol": 0.006}, "spin_in_its_sphere_in_HSE06": {"p": 0.003}, "isotropic_a_MHz": {"HSE06": -0.87, "DD-PBE0": -0.85, "r²SCAN": -1.17, "PBEsol": -0.87}, "core's_part_of_a_in_HSE06_MHz": 0.55, "axial_b_MHz": {"HSE06": -0.88, "DD-PBE0": -0.75, "r²SCAN": -0.98, "PBEsol": -1.14}, "principal_values_in_HSE06_MHz": [-2.63, 0.05, -0.03], "axis_of_b_in_HSE06": "-0.60 0.69 -0.40", "quadrupole_coupling_eQVzz/h_MHz": {"HSE06": -5.53, "DD-PBE0": -5.64, "r²SCAN": -5.26, "PBEsol": -5.23}, "η_in_HSE06": 0.19}, {"nucleus": "¹⁷O", "count": 2, "place_Å": "1.94 -1.66 -2.97", "from_the_nearest_atom_with_the_most_spin_Å": 3.91, "neighbours": "2 Si at 1.58 to 1.62 Å", "spin_on_each_atom": {"HSE06": 0.002, "DD-PBE0": 0.001, "r²SCAN": 0.001, "PBEsol": 0.002}, "spin_in_its_sphere_in_HSE06": {"p": 0.001}, "isotropic_a_MHz": {"HSE06": -0.46, "DD-PBE0": -0.45, "r²SCAN": -0.56, "PBEsol": -0.46}, "core's_part_of_a_in_HSE06_MHz": 0.23, "axial_b_MHz": {"HSE06": -0.53, "DD-PBE0": -0.46, "r²SCAN": -0.54, "PBEsol": -0.67}, "principal_values_in_HSE06_MHz": [-1.53, 0.14, 0.0], "axis_of_b_in_HSE06": "-0.49 0.32 0.81", "quadrupole_coupling_eQVzz/h_MHz": {"HSE06": -5.5, "DD-PBE0": -5.62, "r²SCAN": -5.23, "PBEsol": -5.19}, "η_in_HSE06": 0.28}, {"nucleus": "²⁹Si", "count": 2, "place_Å": "-2.48 -0.31 -3.61", "from_the_nearest_atom_with_the_most_spin_Å": 4.39, "neighbours": "4 O at 1.60 to 1.64 Å", "spin_on_each_atom": {"HSE06": 0.0, "DD-PBE0": 0.0, "r²SCAN": 0.0, "PBEsol": 0.0}, "isotropic_a_MHz": {"HSE06": -0.19, "DD-PBE0": -0.16, "r²SCAN": -0.22, "PBEsol": -0.22}, "axial_b_MHz": {"HSE06": -0.18, "DD-PBE0": -0.18, "r²SCAN": -0.18, "PBEsol": -0.17}, "principal_values_in_HSE06_MHz": [-0.54, -0.03, 0.01], "axis_of_b_in_HSE06": "0.55 0.13 0.83"}], "agreement_between_methods": {"about": "Each is against HSE06. The overlap is 1 − Σ|s − s′|/Σ(|s| + |s′|) over all atoms, and is 1 where their spins are the same. The counts and the mean are over the shells above that have a principal value of 5 MHz or more in HSE06, and the mean is of the changes' sizes, in the principal value whose axis lies nearest to that of HSE06's largest.", "DD-PBE0": {"overlap_of_the_atoms'_spins": 0.97, "shells_with_the_same_sign_of_a": "4 of 4", "same_strongest_shell": true, "mean_change_in_the_largest_principal_value_percent": 10}, "r²SCAN": {"overlap_of_the_atoms'_spins": 0.99, "shells_with_the_same_sign_of_a": "4 of 4", "same_strongest_shell": true, "mean_change_in_the_largest_principal_value_percent": 10}, "PBEsol": {"overlap_of_the_atoms'_spins": 0.95, "shells_with_the_same_sign_of_a": "4 of 4", "same_strongest_shell": true, "mean_change_in_the_largest_principal_value_percent": 20}}, "host_crystal": {"space_group": "P3_221", "primitive_cell_Å": ["4.9192 0.0000 0.0000", "-2.4596 4.2602 0.0000", "0.0000 0.0000 5.4160"], "supercell_matrix": [[-2, 1, 0], [-2, -3, 0], [2, 1, 2]], "nearest_image_Å": 13}, "run_times": ["a rough start in PBEsol or PBEsol+U, an HSE06 relaxation, and the couplings in HSE06 and then in the three other methods, in VASP (144 atoms): 6,506 s on 16 vCPUs (AMD EPYC)."]}